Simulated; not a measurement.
{"formula": "SrPdNpSe3", "space_group": "P2_1/m", "property": "Mössbauer parameters", "of": {"nucleus": "237Np"}, "method": {"name": "r²SCAN+rVV10", "program": "dft", "known_error": "In our tests its isomer shifts missed 6 measured ones by 6 mm/s on average, of a range of 92."}, "notes": ["The parameters are for atoms at rest. They are calculated with harder PAW data than usual. Velocities are for the γ ray of 59.54 keV. The coupling is eQVzz, for the ground level's tabulated quadrupole moment Q of +3886 mb (Stone, IAEA, INDC(NDS)-0833, 2021).", "The isomer shift is against NpAl₂, from the density at the nucleus by a straight line that is fitted to the measured shifts of 6 sites. So few sites, of which only one is in a metal, make the known error itself unsure. The one of Np(VI) was missed by 16 mm/s when it was left out of the fit. We haven't compared this nucleus's calculated couplings with measured ones.", "Spin–orbit coupling is left out, which can move the gradients at and beside Np. In our tests it moved some heavy elements' by next to nothing, and Bi's in Bi₂Se₃ by over half.", "The gradients are those of the magnetic state, whose order, uneven filling of the orbitals or slight distortion can give a site a gradient or an asymmetry that the structure's symmetry forbids.", "The remaining notes are on the crystal's structure and ground state.", "A partly filled 5f shell has several states in r²SCAN, and a calculation can end in one that is up to 0.1 eV per atom above the lowest, with another gap and another ranking of the magnetic orders. In our tests, r²SCAN's volumes for metals with moments on uranium, plutonium or americium ran from 6% too small to 15% too large.", "The ground state's moments on neptunium are the spins alone, without the orbital moments that spin–orbit coupling brings. The real moments on neptunium, and their order, may be quite different, and in many such metals they vanish.", "DFT can miss strong correlation in the 5f bands of neptunium, so the real states at the Fermi level may be quite different.", "r²SCAN+rVV10 can give a metal moments that are too large, or that the real one lacks, and can choose the wrong order."], "caution": "The crystal's structure or ground state is in some doubt; see the notes after the results.", "structure": {"cell": {"a": 8.496, "b": 4.141, "c": 9.16, "beta": 105.83}, "sites": [["Sr", "2e", 0.193, 0.25, 0.2343], ["Pd", "2e", 0.1016, 0.25, 0.5549], ["Np", "2e", 0.6838, 0.25, 0.1739], ["Se", "2e", 0.0952, 0.25, 0.8634], ["Se", "2e", 0.5633, 0.25, 0.8414], ["Se", "2e", 0.7502, 0.25, 0.489]], "relaxed_in": "r²SCAN+rVV10", "starting_structure": "a calculated one from the Alexandria database"}, "values": {"sites": {"Np": {"isomer_shift_mm_per_s": 14, "quadrupole_coupling_mm_per_s": null}}}, "ground_state": {"method": "r²SCAN+rVV10", "program": "dft", "energy_above_hull_meV_per_atom": 42, "magnetic_order": "ferromagnetic", "kind_of_order_is_decided_in_this_method": false}, "notes_on_the_results": {"notes": ["At Np the calculation gives a quadrupole coupling eQVzz of +15.52 mm/s, from Vzz = +7.93 at 70° to its shortest bond (to Se) and η = 0.64, with Vzz in 10²¹ V/m².", "No quadrupole coupling is given as a value, since the f shell may be partly filled, and this calculation can't be relied on for which of its orbitals are filled.", "No hyperfine field is given, since at Np it usually comes mostly from the 5f electrons' orbital moment, which needs spin–orbit coupling.", "The remaining notes are on the crystal's structure and ground state.", "The magnetic order is undecided, since an order that lay near or below parallel spins in rougher runs has no final run on this structure.", "A distortion to a lower symmetry strains the crystal by up to 0.3% and shifts atoms by up to 0.01 Å, which is averaged out in the structure that is given."]}, "run_times": {"this_property": ["r²SCAN+rVV10 single point with electric field gradients, 2 runs (24 atoms, spin-polarised, 800 eV cutoff): 27 min (144 k-points) and 47 min (320 k-points) on 32 vCPUs (Intel Xeon)."]}}